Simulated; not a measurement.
{"formula": "Zr4NiN2", "space_group": "Cmcm", "property": "Bader charges", "method": {"name": "r²SCAN, with Bader's analysis of the density", "program": "our DFT code", "known_error": "In our tests on over 100 crystals, our DFT code's and VASP's mean charges of an element differed by 0.01 e in the median, and by about 0.3 e at most, in perchlorates, where our DFT code's match a calculation with all the electrons."}, "notes": ["Sites are numbered by element in the order of the structure's list, and are given only where an element's atoms differ by 0.05 e or more.", "A Bader charge is not an oxidation state: in a salt it's usually smaller, and in an alloy it also counts how the atoms share the space.", "Our own script averages the atoms' charges, and gives any maximum of the density on a bond between two like atoms of a non-metal or metalloid to those atoms.", "Electrons between the atoms, as in an electride, count as an atom's unless the density has a maximum there."], "structure": {"cell": {"a": 3.296, "b": 10.975, "c": 11.65}, "sites": [["Zr", "4a", 0, 0, 0], ["Zr", "4c", 0, 0.4336, 0.25], ["Zr", "8f", 0, 0.2663, 0.6106], ["Ni", "4c", 0, 0.1131, 0.25], ["N", "8f", 0, 0.3659, 0.0604]], "relaxed_in": "r²SCAN", "starting_structure": "a calculated one from the Alexandria database"}, "values": {"mean_charges_e": {"Zr": 1.49, "Ni": -2.05, "N": -1.96}, "charges_of_unlike_sites_e": {"Zr1": 1.69, "Zr2": 1.15, "Zr3": 1.57}, "mean_basin_volumes_Å3": {"Zr": 14.4, "Ni": 22.0, "N": 12.8}}, "ground_state": {"method": "r²SCAN", "program": "our DFT code", "energy_above_hull_meV_per_atom": 2, "magnetic_order": "none"}, "run_times": {"this_property": ["Our DFT code, r²SCAN single point with Bader charges (14 atoms, 450 k-points): 18 s on 16 vCPUs (AMD EPYC)."]}}